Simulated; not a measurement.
{"formula": "Tl3PS4", "space_group": "Pnma", "property": "surface energy and band edges", "of": {"face": "(0 1 1)", "termination": "S, with S at 0.94 Å beneath it as cut"}, "method": {"name": "r²SCAN+rVV10 on a slab, with HSE06 for the band edges that are marked so", "program": "dft", "known_error": "In our tests on ten faces, ionisation energies were on average 0.4 eV off in HSE06 and 0.8 in r²SCAN, and up to 1.1 and 1.7 too low (MgO), and seven faces' affinities 0.3 and 0.4 eV off on average, and up to 0.9 and 1.2; the surface energy is untested."}, "notes": ["The cut isn't flat, but goes round some atoms.", "The cut breaks 16.3 Tl–S (3.07 to 3.26 Å) bonds per nm², for the two new faces together.", "The slab is bare and stoichiometric. A learned potential (PET-OMat) chose its cut and starting positions, from which r²SCAN+rVV10 relaxed it, with its middle held. A reconstruction may have been missed.", "The remaining notes are on the crystal's structure and ground state.", "The gap in r²SCAN+rVV10 is typically 20 to 30% too narrow, by our tests.", "With spin–orbit coupling a gap in r²SCAN+rVV10 is usually too narrow, so it needn't be nearer the real one than the gap without."], "caution": "The crystal's structure or ground state is in some doubt; see the notes after the results.", "structure": {"cell": {"a": 8.758, "b": 10.754, "c": 8.992}, "sites": [["Tl", "4c", 0.1172, 0.25, 0.1114], ["Tl", "8d", 0.0571, 0.5474, 0.3029], ["P", "4c", 0.2222, 0.25, 0.5284], ["S", "4c", 0.0068, 0.25, 0.4396], ["S", "4c", 0.2003, 0.25, 0.7576], ["S", "8d", 0.161, 0.5939, 0.9659]], "relaxed_in": "r²SCAN+rVV10", "starting_structure": "a measured one from the Crystallography Open Database", "slab": {"atoms": 96, "thickness_A": 20.7, "surface_cell": {"a": 8.76, "b": 14.02, "gamma": 90.0}}}, "values": {"surface_energy_J_per_m2": 0.34, "ionisation_energy_eV": 5.59, "electron_affinity_eV": 3.4, "ionisation_energy_hse06_eV": 5.78, "electron_affinity_hse06_eV": 3.15, "gap_at_face_eV": 2.2, "tensile_surface_stress_averaged_over_directions_N_per_m": 0.5, "outer_atoms_move_out_from_slab_middle_A": {"S": 0.01}}, "ground_state": {"method": "r²SCAN+rVV10", "program": "dft", "energy_above_hull_meV_per_atom": 0, "magnetic_order": "none"}, "notes_on_the_results": {"notes": ["The values leave out spin–orbit coupling, which takes the crystal's gap from 2.20 to 2.03 eV, and can move both band edges.", "Another cut of this face gives 0.27 J/m².", "The remaining notes are on the crystal's structure and ground state.", "The ground state's band edges weren't searched for again with spin–orbit coupling, so its gap with that may be too wide."]}, "run_times": {"this_property": ["The learned potential PET-OMat, first guess at the structure, which DFT may not use (32 atoms): 10 s on 4 vCPUs (Intel Xeon).", "The learned potential PET-OMat, screening and relaxations of candidate slabs, 3 runs (at most 128 atoms): from 3.0 min (1 face) to 13 min (15 faces) on 16 vCPUs (AMD EPYC), summing to 20 min.", "r²SCAN+rVV10 relaxation in a fixed cell, 10 runs (4 k-points, cell with vacuum): from 18 s (32 atoms, 8 steps) to 88 s (96 atoms, 7 steps) on 16 vCPUs (AMD EPYC), summing to 8.4 min.", "r²SCAN+rVV10 single point, 16 runs: from 6 s (32 atoms, 3×3×3 k-mesh) to 52 s (96 atoms, 6 k-points, cell with vacuum) on 16 vCPUs (AMD EPYC), summing to 5.9 min.", "r²SCAN+rVV10 single point, 2 runs (32 atoms): 24 s (18 k-points) and 27 s (4 k-points, cell with vacuum) on 4 vCPUs (AMD EPYC).", "r²SCAN+rVV10 single point with band energies, 6 runs: from 12 s (32 atoms, 3×3×3 k-mesh, bands at 1 k-point) to 2.1 min (96 atoms, 6 k-points, bands at 14 k-points, cell with vacuum) on 16 vCPUs (AMD EPYC), summing to 8.0 min.", "r²SCAN+rVV10 single point with band energies (32 atoms, 8 k-points, bands at 1 k-point): 23 s on 4 vCPUs (AMD EPYC).", "HSE06 single point with band energies (32 atoms, 8 k-points, bands at 3 k-points): 26 s on 32 vCPUs (AMD EPYC).", "HSE06 single point, 5 runs (cell with vacuum): from 51 s (32 atoms, 4 k-points) to 2.8 min (64 atoms, 4 k-points) on 16 vCPUs (AMD EPYC), summing to 8.9 min.", "Together these used 14 vCPU-hours.", "These runs were for 5 cuts of its faces together."]}}